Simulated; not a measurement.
{"formula": "BaCeAg2Br8", "space_group": "P-1", "property": "effective masses", "method": {"name": "r²SCAN+rVV10 without spin–orbit coupling or phonons, as the bare bands' conductivity masses, averaged over each edge's carriers at 300 K", "program": "The DFT code and BoltzTraP2 26.3.1"}, "notes": ["A carrier's mass is the harmonic mean over directions.", "The distance to the next band is the least at one k-point, among the states within 0.1 eV of the edge.", "A density-of-states mass gives the effective density of states at 300 K, and can lie under the conductivity mass where a band isn't parabolic.", "Values are capped at 50 mₑ. A heavier mass is only rough, and the interpolation's noise can make it far too light.", "Coordinates of k are in the reciprocal axes of the conventional cell.", "The remaining notes are on the crystal's structure and ground state.", "r²SCAN leaves the 4f electron of trivalent Ce at the Fermi level, which can make an insulator a metal. A partly filled 4f shell has several states in r²SCAN, and a calculation can end in one that is up to 0.1 eV per atom above the lowest.", "r²SCAN+rVV10 puts Cu's and Ag's filled d levels too high, so such a compound's gap is typically 1 to 2 eV too narrow, and can close."], "caution": "Some of these results are doubtful; see the notes after them.", "values": {"electron_mass_mₑ": "over 50", "electron_masses_by_direction_mₑ": {"at 5° from a": "over 50", "at 16° from b": "over 50", "at 6° from the normal to the ab plane": "over 50"}, "electron_density_of_states_mass_mₑ": 32, "effective_density_of_conduction_states_at_300_K_per_cm3": 4.5e+21, "conduction_bottom_at": "zone-boundary point k = (0, 0.5, 0)", "distance_to_the_next_conduction_band_eV": 0.09, "hole_mass_mₑ": 2.9, "hole_masses_by_direction_mₑ": {"at 15° from [111]": 1.8, "at 15° from [01−1]": 2.7, "at 15° from a": 12}, "hole_density_of_states_mass_mₑ": 4.9, "effective_density_of_valence_states_at_300_K_per_cm3": 2.7e+20, "valence_top_at": "zone-boundary point k = (0, 0, 0.5)", "distance_to_the_next_valence_band_eV": 0.14}, "structure": {"cell": {"a": 6.572, "b": 6.95, "c": 9.387, "alpha": 111.45, "beta": 90.89, "gamma": 100.55}, "sites": [["Ag", "2i", 0.5235, 0.7175, 0.1961], ["Ba", "1a", 0, 0, 0], ["Ce", "1b", 0, 0, 0.5], ["Br", "2i", 0.0765, 0.7142, 0.2075], ["Br", "2i", 0.1317, 0.7701, 0.6582], ["Br", "2i", 0.3891, 0.2461, 0.5233], ["Br", "2i", 0.4631, 0.2711, 0.0777]], "relaxed_in": "r²SCAN+rVV10", "starting_structure": "a calculated one from the Alexandria database"}, "ground_state": {"method": "r²SCAN+rVV10", "program": "dft", "energy_above_hull_meV_per_atom": 67, "magnetic_order": "none"}, "notes_on_the_results": {"notes": ["The conduction band comes within 0.02 eV of its bottom at the zone-boundary point k = (0, 0, 0.5) too.", "Electrons, whose edge lies at the zone-boundary point k = (0, 0.5, 0): 2200 mₑ at 5° from a, 3600 at 16° from b and 9300 at 6° from the normal to the ab plane, with a harmonic mean of 3600. Their band comes within 0.02 eV of that edge at the zone-boundary point k = (0, 0, 0.5), where the gap counts as direct. Their density-of-states mass, with all bands and valleys, is 31.8 mₑ. At the edge's own wavevector, the next band lies 0.11 eV higher. Among the states within 0.1 eV of the edge, that vertical distance falls to about 0.09 eV.", "The gap of these bands, 0.36 eV, is well under HSE06's with spin–orbit coupling, 1.34, so their edges may be other states than the real ones, or have other shapes.", "The conduction band may be cerium's 4f, which r²SCAN misplaces.", "The remaining notes are on the crystal's structure and ground state.", "Its Ce comes out tetravalent, with no moment, which is doubtful in a compound without N, O, F or Cl: in our tests Ce was trivalent in all 30 such compounds that had a gap and a measured structure, though most of their formulas ask for that. So the real crystal, if it exists, may have moments on Ce, and then a narrower gap or none, whatever the method's usual error."], "on_the_method": {"known_error": "We have no test on bands as narrow as its electrons', whose masses depend strongly on the functional, and whose real carriers often hop as small polarons."}}, "run_times": {"this_property": ["r²SCAN+rVV10 single point with band energies, 5 runs (12 atoms, 72 k-points): from 10 s (bands at 266 k-points) to 35 s (bands at 320 k-points) on 16 vCPUs, summing to 92 s.", "BoltzTraP2, band interpolation and Boltzmann transport (12 atoms, 9 bands, 608 irreducible k-points): 9 s on 4 vCPUs (AMD EPYC).", "Together these used 25 vCPU-minutes."]}}